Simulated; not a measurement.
{"series": "Ions by the loss of Cp from FeCp(CO)ₙ, in the gas", "what_changes": "the number of CO ligands, n", "about": "These values are gathered from the members' own records, and the series may have further members that aren't given here. A pair of members is compared in the methods that have both. The methods disagree on it if two put it in opposite orders, each by more than any stated margin, and it's otherwise too close to tell if one is within that margin. Signs are counted likewise. A percentage is null where the mean size is within the margin. Agreement between methods doesn't show that they're right.", "quantities": [{"quantity": "the threshold at 0 K of dissociative attachment, with the electron on what is lost, in eV", "methods_and_checks": ["A threshold is the least energy that an electron has to bring for the parts at rest, with no barrier or resonance calculated, and a negative one means that the step gives out energy. Single points in PySCF, in a triple-zeta basis with diffuse functions (quadruple zeta for CCSD(T)), on ωB97X-D3(BJ) structures, with a shared spin–orbit shift and, unless the value is vertical, zero-point energy. A member may never have been made. Each ion has the lowest form that any start reached. Other isomers weren't searched for, and may lie lower. Thresholds of attachment aren't checked against measurements."], "members": [{"member": "e⁻ + FeCp → Fe + Cp⁻", "note": "The quartet of FeCp lies too close to its sextet to be sure of its spin.", "ωB97M-V": 0.56, "PBE0-D3(BJ)": 0.95, "r²SCAN-D4": 1.21, "B2GP-PLYP-D3(BJ)": 0.62, "CCSD(T)": 0.91}, {"member": "e⁻ + FeCp(CO) → Fe(CO) + Cp⁻", "note": "The methods disagree on the spin of Fe(CO): in CCSD(T) the triplet, at the anion's structure, is 0.06 eV below the relaxed quintet that is given, in electronic energy. The methods disagree on the spin of Fe(CO): the triplet is lower in ωB97M-V, by up to 0.18 eV. The relaxed Fe(CO) is taken as the quintet in every method. In the reference determinant of B2GP-PLYP-D3(BJ), FeCp(CO) is a mixture of spins (⟨S²⟩ is 4.20, against 3.75 for a pure quartet), which makes B2GP-PLYP-D3(BJ) less sure.", "ωB97M-V": 2.34, "PBE0-D3(BJ)": 2.2, "r²SCAN-D4": 2.34, "B2GP-PLYP-D3(BJ)": 1.8, "CCSD(T)": 2.59}, {"member": "e⁻ + FeCp(CO)2 → Fe(CO)2 + Cp⁻", "note": "In the reference determinant of B2GP-PLYP-D3(BJ), FeCp(CO)2 is a mixture of spins (⟨S²⟩ is 1.00, against 0.75 for a pure doublet), which makes B2GP-PLYP-D3(BJ) less sure. In the reference determinant of B2GP-PLYP-D3(BJ), Fe(CO)2 is a mixture of spins (⟨S²⟩ is 2.42, against 2.00 for a pure triplet), which makes B2GP-PLYP-D3(BJ) less sure.", "ωB97M-V": 2.05, "PBE0-D3(BJ)": 2.1, "r²SCAN-D4": 2.77, "B2GP-PLYP-D3(BJ)": 2.16}], "agreement": {"margin": 0.05, "all methods": {"on_each_member's_sign": {"agree": 3, "disagree": 0}, "on_each_pair's_order": {"agree": 2, "disagree": 1}}, "PBE0-D3(BJ) against ωB97M-V": {"on_each_member's_sign": {"agree": 3, "disagree": 0}, "on_each_pair's_order": {"agree": 3, "disagree": 0}, "mean_difference": 0.1, "mean_absolute_difference_as_percent_of_the_mean_size": 11.7, "mean_absolute_difference_in_changes_between_members_as_percent_of_their_mean_size": 29.8}, "r²SCAN-D4 against ωB97M-V": {"on_each_member's_sign": {"agree": 3, "disagree": 0}, "on_each_pair's_order": {"agree": 2, "disagree": 1}, "mean_difference": 0.457, "mean_absolute_difference_as_percent_of_the_mean_size": 27.7, "mean_absolute_difference_in_changes_between_members_as_percent_of_their_mean_size": 40.4}, "B2GP-PLYP-D3(BJ) against ωB97M-V": {"on_each_member's_sign": {"agree": 3, "disagree": 0}, "on_each_pair's_order": {"agree": 2, "disagree": 1}, "mean_difference": -0.123, "mean_absolute_difference_as_percent_of_the_mean_size": 14.3, "mean_absolute_difference_in_changes_between_members_as_percent_of_their_mean_size": 36.5}, "CCSD(T) against ωB97M-V": {"on_each_member's_sign": {"agree": 2, "disagree": 0}, "on_each_pair's_order": {"agree": 1, "disagree": 0}, "mean_difference": 0.3, "mean_absolute_difference_as_percent_of_the_mean_size": 20.7, "mean_absolute_difference_in_changes_between_members_as_percent_of_their_mean_size": 5.6}}}, {"quantity": "the threshold at 0 K of dissociative ionisation, in eV", "methods_and_checks": ["A threshold is the least energy that an electron has to bring for the parts at rest, with no barrier or resonance calculated, and a negative one means that the step gives out energy. Single points in PySCF, in a triple-zeta basis with diffuse functions (quadruple zeta for CCSD(T)), on ωB97X-D3(BJ) structures, with a shared spin–orbit shift and, unless the value is vertical, zero-point energy. A member may never have been made. Each ion has the lowest form that any start reached. Other isomers weren't searched for, and may lie lower. The check that follows covers only the members that are marked as within it. On 16 measured thresholds of dissociative ionisation (of halomethanes, three hydrides and three carbonyls), ωB97M-V is off by a mean of 0.25 eV (2.1%), which passes the limit of 3% that was set beforehand, as do its trends."], "members": [{"member": "e⁻ + FeCp → Fe⁺ + Cp + 2 e⁻", "note": "The methods disagree on the spin of Fe⁺: the quartet is lower in ωB97M-V, by up to 0.13 eV. The relaxed Fe⁺ is taken as the sextet in every method. The quartet of FeCp lies too close to its sextet to be sure of its spin.", "ωB97M-V": 10.41, "PBE0-D3(BJ)": 10.34, "r²SCAN-D4": 10.64, "B2GP-PLYP-D3(BJ)": 10.25, "CCSD(T)": 10.59}, {"member": "e⁻ + FeCp(CO) → Fe(CO)⁺ + Cp + 2 e⁻", "note": "ωB97M-V is 0.68 eV from CCSD(T) for this value, so the main value is unsure. CCSD(T) is unsure, since its triples move it by 0.72 eV for this value. Its own record has more doubts.", "ωB97M-V": 10.42, "PBE0-D3(BJ)": 10.64, "r²SCAN-D4": 11.09, "B2GP-PLYP-D3(BJ)": 10.24, "CCSD(T)": 11.1}, {"member": "e⁻ + FeCp(CO)2 → Fe(CO)2⁺ + Cp + 2 e⁻", "note": "In the reference determinant of B2GP-PLYP-D3(BJ), FeCp(CO)2 is a mixture of spins (⟨S²⟩ is 1.00, against 0.75 for a pure doublet), which makes B2GP-PLYP-D3(BJ) less sure.", "ωB97M-V": 10.11, "PBE0-D3(BJ)": 10.24, "r²SCAN-D4": 11.1, "B2GP-PLYP-D3(BJ)": 10.82}], "agreement": {"margin": 0.05, "all methods": {"on_each_member's_sign": {"agree": 3, "disagree": 0}, "on_each_pair's_order": {"agree": 0, "disagree": 2, "too_close_to_tell": 1}}, "PBE0-D3(BJ) against ωB97M-V": {"on_each_member's_sign": {"agree": 3, "disagree": 0}, "on_each_pair's_order": {"agree": 2, "disagree": 0, "too_close_to_tell": 1}, "mean_difference": 0.0933, "mean_absolute_difference_as_percent_of_the_mean_size": 1.4, "mean_absolute_difference_in_changes_between_members_as_percent_of_their_mean_size": 93.5}, "r²SCAN-D4 against ωB97M-V": {"on_each_member's_sign": {"agree": 3, "disagree": 0}, "on_each_pair's_order": {"agree": 0, "disagree": 1, "too_close_to_tell": 2}, "mean_difference": 0.63, "mean_absolute_difference_as_percent_of_the_mean_size": 6.1, "mean_absolute_difference_in_changes_between_members_as_percent_of_their_mean_size": 245.2}, "B2GP-PLYP-D3(BJ) against ωB97M-V": {"on_each_member's_sign": {"agree": 3, "disagree": 0}, "on_each_pair's_order": {"agree": 0, "disagree": 2, "too_close_to_tell": 1}, "mean_difference": 0.123, "mean_absolute_difference_as_percent_of_the_mean_size": 3.4, "mean_absolute_difference_in_changes_between_members_as_percent_of_their_mean_size": 287.1}, "CCSD(T) against ωB97M-V": {"on_each_member's_sign": {"agree": 2, "disagree": 0}, "on_each_pair's_order": {"agree": 0, "disagree": 0, "too_close_to_tell": 1}, "mean_difference": 0.43, "mean_absolute_difference_as_percent_of_the_mean_size": 4.1, "mean_absolute_difference_in_changes_between_members_as_percent_of_their_mean_size": null}}}, {"quantity": "the threshold at 0 K of dissociative attachment, with the electron on what remains, in eV", "methods_and_checks": ["A threshold is the least energy that an electron has to bring for the parts at rest, with no barrier or resonance calculated, and a negative one means that the step gives out energy. Single points in PySCF, in a triple-zeta basis with diffuse functions (quadruple zeta for CCSD(T)), on ωB97X-D3(BJ) structures, with a shared spin–orbit shift and, unless the value is vertical, zero-point energy. A member may never have been made. Each ion has the lowest form that any start reached. Other isomers weren't searched for, and may lie lower. Thresholds of attachment aren't checked against measurements."], "members": [{"member": "e⁻ + FeCp → Fe⁻ + Cp", "note": "ωB97M-V is 0.56 eV from CCSD(T) for this value, so the main value is unsure. The quartet of FeCp lies too close to its sextet to be sure of its spin.", "ωB97M-V": 2.23, "PBE0-D3(BJ)": 2.45, "r²SCAN-D4": 2.43, "B2GP-PLYP-D3(BJ)": 2.39, "CCSD(T)": 2.79}, {"member": "e⁻ + FeCp(CO) → Fe(CO)⁻ + Cp", "note": "In the reference determinant of B2GP-PLYP-D3(BJ), FeCp(CO) is a mixture of spins (⟨S²⟩ is 4.20, against 3.75 for a pure quartet), which makes B2GP-PLYP-D3(BJ) less sure. In ωB97M-V, Fe(CO)⁻ is a mixture of spins (⟨S²⟩ is 4.17, against 3.75 for a pure quartet), and no energy is corrected for that.", "ωB97M-V": 3.15, "PBE0-D3(BJ)": 3.09, "r²SCAN-D4": 3.14, "B2GP-PLYP-D3(BJ)": 2.91, "CCSD(T)": 3.2}, {"member": "e⁻ + FeCp(CO)2 → Fe(CO)2⁻ + Cp", "note": "The methods disagree on the spin of Fe(CO)2⁻: the quartet is lower in r²SCAN-D4, by up to 0.31 eV. The relaxed Fe(CO)2⁻ is taken as the doublet in every method. The double hybrid lies 0.61 eV outside the other functionals' range for this value. Either side may be wrong, as where one determinant describes a species badly. Its own record has more doubts.", "ωB97M-V": 2.96, "PBE0-D3(BJ)": 2.8, "r²SCAN-D4": 3.24, "B2GP-PLYP-D3(BJ)": 3.84}], "agreement": {"margin": 0.05, "all methods": {"on_each_member's_sign": {"agree": 3, "disagree": 0}, "on_each_pair's_order": {"agree": 2, "disagree": 1}}, "PBE0-D3(BJ) against ωB97M-V": {"on_each_member's_sign": {"agree": 3, "disagree": 0}, "on_each_pair's_order": {"agree": 3, "disagree": 0}, "mean_difference": 0.0, "mean_absolute_difference_as_percent_of_the_mean_size": 5.3, "mean_absolute_difference_in_changes_between_members_as_percent_of_their_mean_size": 41.3}, "r²SCAN-D4 against ωB97M-V": {"on_each_member's_sign": {"agree": 3, "disagree": 0}, "on_each_pair's_order": {"agree": 2, "disagree": 1}, "mean_difference": 0.157, "mean_absolute_difference_as_percent_of_the_mean_size": 5.9, "mean_absolute_difference_in_changes_between_members_as_percent_of_their_mean_size": 31.5}, "B2GP-PLYP-D3(BJ) against ωB97M-V": {"on_each_member's_sign": {"agree": 3, "disagree": 0}, "on_each_pair's_order": {"agree": 2, "disagree": 1}, "mean_difference": 0.267, "mean_absolute_difference_as_percent_of_the_mean_size": 15.3, "mean_absolute_difference_in_changes_between_members_as_percent_of_their_mean_size": 121.7}, "CCSD(T) against ωB97M-V": {"on_each_member's_sign": {"agree": 2, "disagree": 0}, "on_each_pair's_order": {"agree": 1, "disagree": 0}, "mean_difference": 0.305, "mean_absolute_difference_as_percent_of_the_mean_size": 11.3, "mean_absolute_difference_in_changes_between_members_as_percent_of_their_mean_size": 55.4}}}]}